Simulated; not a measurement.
{"formula": "Sr2AgSn", "space_group": "P4/mmm", "property": "relaxed structure and formation energy", "method": {"name": "r²SCAN", "program": "dft", "known_error": "On alloys and other crystals with few anions or none in our tests, it missed measured formation enthalpies by 0.05 eV per atom and volumes by 1.5% on average. Its competing phases and elements may have used any of our builds. Put on one zero, their energies agreed within 0.13 meV per atom in nine of ten, but about one magnetic run in fifty ended in another state."}, "notes": ["A learned potential took the relaxation's first steps, and DFT finished it. No distortion of lower symmetry was looked for, except any that an order of spins or orbitals brings, so the crystal may be unstable against one.", "The values with spin–orbit coupling rest on a further run, with no atom moved. All the others leave it out.", "The hull is built from a list of measured and predicted phases of these elements, in the same method. Most of those were relaxed by a learned potential and then loosely by DFT, which in a few left the potential's cell as it was.", "In our tests the cohesive energies of 22 transition metals missed by 0.4 eV per atom on average, and a compound carries its elements' errors in proportion.", "The states at the Fermi level are averaged over about 0.1 eV.", "The formation energy is relative to fcc Sr (ferromagnetic in r²SCAN, unlike the real metal; the moments lower that metal by about 8 meV per Sr atom), fcc Ag and grey Sn.", "r²SCAN puts grey tin, the reference for Sn, about 0.1 eV per atom too far below white tin, the metal (against the real difference in Mehl et al., arXiv:2010.07168). So a metal's formation energy can be about 0.1 eV too high for each Sn atom, as our fit to measured intermetallics also finds, with a wide scatter. That changes its energy above the hull only where elemental Sn is a competing phase."], "structure": {"cell": {"a": 5.729, "c": 3.826}, "sites": [["Sr", "2e", 0, 0.5, 0.5], ["Ag", "1a", 0, 0, 0], ["Sn", "1c", 0.5, 0.5, 0]], "relaxed_in": "r²SCAN", "before_relaxation": {"source": "a calculated one from the Alexandria database", "space_group": "P4/mmm", "cell": {"a": 5.735, "c": 3.876}, "sites": [["Sr", "2e", 0, 0.5, 0.5], ["Ag", "1a", 0, 0, 0], ["Sn", "1c", 0.5, 0.5, 0]]}}, "values": {"formation_energy_eV_per_atom": -0.505, "energy_above_hull_meV_per_atom": 87, "cohesive_energy_eV_per_atom": 2.94, "band_gap_eV": 0.0, "states_at_fermi_level_per_eV_per_atom": 0.44, "unenhanced_sommerfeld_coefficient_mJ_per_K2_per_mol_of_atoms": 1.03, "density_g_per_cm3": 5.31, "volume_Å3_per_atom": 31.4, "magnetic_order": "none", "formation_energy_with_spin_orbit_eV_per_atom": -0.506, "band_gap_with_spin_orbit_eV": 0.0, "states_at_fermi_level_with_spin_orbit_per_eV_per_atom": 0.44, "dimensions_of_bonding": 3, "is_polar": false, "nearest_neighbours_Å": {"Sr–Ag": 3.44, "Sr–Sn": 3.44}, "neighbours": {"Sr": "4 Ag at 3.44 Å, 4 Sn at 3.44 Å and 6 Sr (2 at 3.83 and 4 at 4.05 Å)", "Ag": "8 Sr at 3.44 Å", "Sn": "8 Sr at 3.44 Å"}, "shortest_distances_of_other_pairs_Å": {"Ag–Ag": 3.83, "Sn–Sn": 3.83}, "lowest_mixture_of_other_formulas": [{"formula": "Sr2Sn", "space_group": "Pnma", "share_of_atoms": 0.5, "formation_energy_eV_per_atom": -0.753, "structure_is_from": "the Materials Project"}, {"formula": "SrAg2", "space_group": "Imma", "share_of_atoms": 0.25, "formation_energy_eV_per_atom": -0.287, "structure_is_from": "the Materials Project"}, {"formula": "SrAgSn", "space_group": "Imm2", "share_of_atoms": 0.25, "formation_energy_eV_per_atom": -0.578, "structure_is_by_analogy": true}], "energy_above_that_mixture_meV_per_atom": 87}, "notes_on_the_results": {"notes": ["Another structure of this formula, one built by analogy with a form of Ca₂AgSn, in space group Fm-3m, lies 23 meV per atom below the crystal. That structure has a formation energy of −0.528 eV per atom and 31.6 Å³ per atom, and is listed with 4 atoms in its primitive cell. On its own mesh of k-points, that structure's gap is zero in r²SCAN.", "No lower state came from starting with parallel or opposed spins."]}, "run_times": {"relaxation_and_ground_state": ["The learned potential PET-MAD, first guess at the structure, which DFT may not use (4 atoms): 12 s on 4 vCPUs (AMD EPYC).", "r²SCAN single point, 11 runs: from 5 s (4 atoms, 250 k-points, light settings) to 30 s (8 atoms, 160 k-points, spin-polarised, light settings) on 4 vCPUs (Intel Xeon), summing to 2.5 min.", "r²SCAN relaxation, 2 runs (4 atoms, 300 k-points): 15 s (7 steps) and 16 s (2 steps) on 4 vCPUs (Intel Xeon).", "r²SCAN relaxation (4 atoms, 1,536 k-points, 5 steps): 24 s on 16 vCPUs (Intel Xeon).", "r²SCAN single point with band energies (4 atoms, 350 k-points, bands at 165 k-points): 12 s on 4 vCPUs (Intel Xeon).", "r²SCAN single point with density of states (4 atoms, 1,458 k-points): 22 s on 4 vCPUs (Intel Xeon).", "r²SCAN+SOC single point with density of states (4 atoms, 1,458 k-points): 15 s on 16 vCPUs (AMD EPYC).", "Together these used 26 vCPU-minutes."]}}